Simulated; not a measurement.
{"formula": "BaCuBS3", "space_group": "C2/m", "property": "electric field gradients and quadrupole couplings", "method": {"name": "r²SCAN", "program": "dft", "known_error": "In our tests on 74 crystals, 83 quadrupole couplings of various elements lay typically 10% from the measured ones, and within 25% four times in five, though small ones can be far off."}, "notes": ["The gradients are for atoms at rest. Vzz is the tensor's principal value of largest size. A coupling is the size of eQVzz/h, for the isotope's tabulated quadrupole moment Q (Stone, IAEA, INDC(NDS)-0833, 2021). A site's number counts its element's sites in the structure's order.", "The remaining notes are on the crystal's structure and ground state.", "r²SCAN puts Cu's and Ag's filled d levels too high, so such a compound's gap is typically 0.6 to 1.1 eV too narrow, and can close."], "caution": "Some of these results are doubtful; see the notes after them.", "structure": {"cell": {"a": 11.604, "b": 6.554, "c": 7.666, "beta": 114.52}, "sites": [["Ba", "4i", 0.199, 0, 0.7163], ["Cu", "4g", 0, 0.2028, 0], ["B", "4i", 0.4609, 0, 0.2524], ["S", "4i", 0.2924, 0, 0.1748], ["S", "8j", 0.0528, 0.2594, 0.2999]], "relaxed_in": "r²SCAN", "starting_structure": "a calculated one from the Alexandria database"}, "values": {"sites": {"Ba": {"Vzz_1e21_V_per_m2": 4.2, "asymmetry": 0.6, "isotope": "137Ba", "quadrupole_coupling_size_MHz": 24.0, "highest_NQR_line_MHz": 12.7}, "Cu": {"Vzz_1e21_V_per_m2": -10.0, "asymmetry": 0.28, "Vzz_axis": "towards a neighbouring S", "isotope": "63Cu", "quadrupole_coupling_size_MHz": 53.3, "highest_NQR_line_MHz": 27.0}, "B": {"Vzz_1e21_V_per_m2": 2.64, "asymmetry": 0.23, "isotope": "11B", "quadrupole_coupling_size_MHz": 2.59, "highest_NQR_line_MHz": 1.31}, "S1": {"Vzz_1e21_V_per_m2": -8.84, "asymmetry": 0.82, "isotope": "33S", "quadrupole_coupling_size_MHz": 14.8, "highest_NQR_line_MHz": 8.2}, "S2": {"Vzz_1e21_V_per_m2": -9.93, "asymmetry": 0.49, "isotope": "33S", "quadrupole_coupling_size_MHz": 16.7, "highest_NQR_line_MHz": 8.66}}}, "ground_state": {"method": "r²SCAN", "program": "dft", "energy_above_hull_meV_per_atom": 44, "magnetic_order": "none"}, "notes_on_the_results": {"notes": ["By Löwdin's projections, Cu's d orbitals hold 9.77 electrons, and dxy + dx²−y² − (dxz + dyz)/2 − dz² is +0.15, with z along the axis of Vzz. These counts move charge from anions to cations, so they compare only between sites with like neighbours, and to about 0.03 electron. A positive imbalance makes Vzz more positive, but uneven p orbitals, which aren't counted, often outweigh it.", "Where the asymmetry is near 1, Vzz's sign and axis say little."]}, "run_times": {"this_property": ["r²SCAN single point with electric field gradients (12 atoms, 144 k-points): 20 s on 4 vCPUs (AMD EPYC).", "r²SCAN single point (12 atoms, 144 k-points): 27 s on 4 vCPUs (AMD EPYC).", "Together these used 3.1 vCPU-minutes."]}}